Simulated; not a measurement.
{"formula": "MgCdTe2", "space_group": "P3m1", "property": "point defect", "of": {"defect": "Cd on Mg's site"}, "method": {"name": "HSE06 supercell at one k-point, with the atoms held where r²SCAN+rVV10 left them after a search in PBEsol, and corrected for its size", "program": "VASP 6.6.1, with our DFT code for the band gap and the permittivities, and pydefect 0.10.1 for the correction", "known_error": "This sort of defect wasn't checked systematically, but donors' levels deeper than 0.1 eV were 0.3 eV from measured ones on average, and anion vacancies' 0.5 eV."}, "notes": ["Charges from +2 to −2 were calculated, in a supercell of 48 atoms whose images lie 11.8 Å apart. There, at one mean-value k-point, away from Γ, VASP relaxed 17 defect structures with PBEsol, and then, with r²SCAN+rVV10, the best at each charge that the defect held. A relaxation stops, often at its first step in the second functional, once it is predicted to gain under 4 meV more in the first or 8 meV in the second, and that gain is counted. One that runs out of steps may have up to 50 meV left. The size correction (after Kumagai and Oba) uses a static permittivity of 8.5 to 8.7 by axis.", "An electron that might trap itself beside it wasn't sought. Only the nearest neighbours are listed, so longer bonds may be left out.", "The remaining notes are on the crystal's structure and ground state.", "The gap in r²SCAN+rVV10 is typically 20 to 30% too narrow, by our tests.", "With spin–orbit coupling a gap in r²SCAN+rVV10 is usually too narrow, so it needn't be nearer the real one than the gap without."], "caution": "Some of these results are doubtful; see the notes after them.", "structure": {"cell": {"a": 4.584, "c": 7.483}, "sites": [["Mg", "1a", 0, 0, 0], ["Cd", "1b", "1/3", "2/3", 0.4951], ["Te", "1a", 0, 0, 0.6266], ["Te", "1b", "1/3", "2/3", 0.1175]], "relaxed_in": "r²SCAN+rVV10", "starting_structure": "a calculated one from the Alexandria database"}, "values": {"host_band_gap_eV": 2.22, "stable_charges": [0], "transition_levels": []}, "ground_state": {"method": "r²SCAN+rVV10", "program": "our DFT code", "energy_above_hull_meV_per_atom": 4, "magnetic_order": "none"}, "notes_on_the_results": {"notes": ["VASP then ran HSE06 on one of the defect's structures and on the perfect cell, with the atoms held. Those are the states that were stable in r²SCAN or might become so, and the hybrid hasn't tested any other charge. The valence-band top is the perfect cell's highest level, moved by r²SCAN's step from its k-point to the true top, and the gap of 2.2 eV is HSE06's by our DFT code. These values leave out spin–orbit coupling, which narrows the ground state's gap by 0.25 eV.", "The defect is neutral at every Fermi level, with no level found in the gap. No positive state was found to be stable in the gap. No negative state was found to be stable in the gap.", "Counting from the valence-band top, the study from r²SCAN+rVV10's energies, in the same gap, has no level in the gap.", "At a charge of 0, it has 4 Te at 2.81 Å, where Mg had 4 Te at 2.79 Å.", "Another form of this crystal is 1 meV per atom lower, so this one may be unstable to a distortion that this supercell can't hold."]}, "run_times": {"this_property": ["Our DFT code, r²SCAN single point, 2 runs (4 atoms): 5 s (75 k-points) and 7 s (320 k-points) on 4 vCPUs (AMD EPYC).", "Our DFT code, r²SCAN single point with band energies, 3 runs (4 atoms): from 5 s (75 k-points, bands at 7 k-points) to 9 s (75 k-points, bands at 68 k-points) on 4 vCPUs (AMD EPYC), summing to 22 s.", "Our DFT code, HSE06 single point with band energies (4 atoms, 75 k-points, bands at 1 k-point): 17 s on 16 vCPUs (AMD EPYC).", "Our DFT code, r²SCAN DFPT Γ-point phonons, permittivity and Born charges with their ground state (4 atoms, 144 k-points, further k-points of its own for the field's response): 69 s on 4 vCPUs (AMD EPYC).", "pydefect, finite-size charge corrections, 14 runs: 2 s each on 4 vCPUs (Intel Xeon), summing to 28 s.", "Its runs, timed or not, include those on the perfect crystal, and the semilocal search for the defect's structures."]}}